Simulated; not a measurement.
{"film": "amorphous Ga₂O₃", "defect": "an oxygen vacancy", "method": "Plane-wave PAW DFT in VASP 6.6.1, with the potentials In_d, Ga_d_GW, Zn, O and H, at 450 eV, in a periodic amorphous cell of about 72 metal atoms, made self-consistent at the one k-point (¼, ¼, ¼). Each run begins with a rough one in PBEsol, which in a charged cell gives a BRMIX warning, as it starts from neutral atoms. Every run is a single point at a structure that r²SCAN relaxed in our DFT code, in a cell that a learned potential had quenched. A defect's structure is a minimum from a search about one site. It needn't be the lowest there, nor its charge the stable one. The cell has one defect for about 100 O, and a uniform background cancels any charge. Its O are matched to the perfect film's by the least movement, which also names any vacant site, and a distance from the defect is from the nearest of that site and its H. The O K edge is the absorption of X-rays by one O's 1s electron, in the dipole approximation, as the mean of three polarisations. The cell is made self-consistent, without spin, with a whole 1s electron or half of one taken from that O and from the cell, in the meta-GGA r²SCAN or LAK. With that density held, the empty levels are found at four special k-points. A line's energy is its level, plus the cost in total energy of the whole hole in the same functional, plus one constant for each method, which puts crystalline ZnO's highest peak at 537.6 eV, the median of seven published spectra, which span 1.1 eV. Lines are Gaussians, 1 eV wide at half height, and there are no vibrations or excitations of a second electron. Everything is for 528 to 548 eV. The edge is where the cross-section first reaches 0.25 Mb, the mean energy is weighted by it, and a peak is a maximum that stands out by 3% of the highest. An initial-state shift is the depth of r²SCAN's 1s level with no hole, less the mean in the perfect cell. For that, the levels of the half of the atoms that lie furthest from the defect are aligned with the perfect cell's. The O is the hydroxyl's, or at a vacancy the one within 4 Å whose level the vacancy changes most, up or down. It's compared with the O at the same site of the perfect film. A film's spectrum would be the mean over all its O. The initial-state shifts aren't corrected for the charged defect's periodic images or background. In, Ga and Zn count as bonded to O within 2.65, 2.35 and 2.5 Å, and to H within 2.45, 2.2 and 2.25, and H to O within 1.3.", "film's_making": "The film is modelled by 8 cubic, periodic and stoichiometric cells of 180 atoms, with no surface and no hydrogen of their own. A learned potential cooled each from a melt, at 10 K/ps from 1,900 to 700 K, at no pressure. r²SCAN relaxed the cells to zero pressure, though a cube keeps a shear stress of about 1 GPa, and aged them: it put a vacancy (neutral, and +2) or a proton at each O, or a hydride beside each metal atom, relaxed, undid that and relaxed again, and kept any form that was over 0.04 eV lower with no O–O or metal–metal bond. A wider search can still find lower ones. A sputtered or ALD film isn't made so, and its structure may differ.", "known_errors": "At three sites in r²SCAN with a whole hole, a 3×3×3 mesh in place of the four k-points changed the cross-section by 1% on average, and moved the edge and peaks by at most 0.1 eV, though a faint peak can come or go. No larger cell was tried, and no second code has repeated a spectrum.", "lab_check": "Six measured peaks of crystalline β-Ga₂O₃, In₂O₃ and Mg(OH)₂ were compared with our nearest ones. On the scale that we had fixed beforehand, from the highest peaks of ZnO and MgO, r²SCAN's with a whole hole were 1.0 eV off on average, or 30% of the peaks' spacing, which misses our bar of 15%. That matched different peaks of MgO, so after seeing the spectra we set the scale here on ZnO alone. On it the miss is 0.5 eV (15%) with a whole hole in either functional, which is no fresh test. Half a hole does as well on the oxides, but gives no separate first peak in the hydroxide. The heights weren't checked, and we found no measured spectrum of a film like these or of a defect.", "series": "O K edges: oxygen vacancies in amorphous Ga₂O₃", "cell": {"name": "cell 3, site 148", "atoms_with_no_defect": "Ga72 O108", "side_Å": 12.74, "film's_density_g/cm³": 5.26}, "charge": "+2", "metals_about_the_vacant_site_in_the_perfect_film": "Ga3", "atoms_within_4_Å_of_the_defect_or_described_below,_by_their_numbers_in_this_cell,_xyz_in_Å": "the vacant site: 0.00 0.00 0.00; O 82: -0.68 -0.77 -0.99; Ga 70: 1.39 0.06 -1.32; O 157: 1.30 1.47 -0.11; Ga 45: -1.20 -1.66 0.52; Ga 53: 1.12 1.16 1.69; O 107: 1.73 -0.55 1.88; O 72: 2.11 -1.55 -0.70; O 151: -1.66 -0.74 2.16; Ga 33: -2.06 -0.40 -2.15; O 125: 0.09 -2.92 0.88; Ga 10: 1.84 -2.26 1.03; O 172: 0.70 0.43 -3.03; O 116: -0.17 2.02 2.63; Ga 46: -1.61 0.92 3.04; O 148: -3.51 0.16 -1.02; O 95: -2.04 1.33 -2.82; O 114: -2.89 -2.34 0.37; O 165: -0.46 3.70 0.45; Ga 23: 1.25 3.52 -0.52; O 140: -0.01 3.25 -1.94; O 74: 3.29 0.47 -1.86; Ga 31: -0.38 2.04 -3.24", "about_this_form": ["The film doesn't go back once this defect is undone, so its changes include a lasting rearrangement."], "O": "atom 72", "is": "the most changed O within 4 Å", "neighbours_(and_how_many_O_each_metal_has)": "Ga at 1.87 Å (5 O), Ga at 1.89 Å (5 O), Ga at 1.89 Å (4 O)", "from_the_defect_Å": 2.71, "in_the_perfect_film": "Ga at 1.91 Å (4 O), Ga at 1.91 Å (4 O), Ga at 1.99 Å (5 O), Ga at 2.23 Å (5 O)", "moved_from_there_Å": 0.62, "initial-state_shift_in_r²SCAN_eV": 0.26, "of_which_the_change_from_the_perfect_film_eV": -0.41, "absorption_in_the_perfect_film": {"cross-section_in_Mb_at_every_0.5_eV_from_528_eV": {"r²SCAN, whole hole": "0.00 0.00 0.00 0.00 0.00 0.00 0.00 0.00 0.00 0.02 0.12 0.45 1.00 1.41 1.30 0.97 0.84 0.85 0.92 0.99 1.03 0.95 0.77 0.72 0.69 0.56 0.43 0.37 0.34 0.35 0.37 0.40 0.41 0.36 0.33 0.35 0.38 0.42 0.43 0.42 0.42", "r²SCAN, half a hole": "0.00 0.00 0.00 0.00 0.00 0.00 0.00 0.00 0.02 0.06 0.17 0.38 0.71 1.07 1.19 1.10 0.96 0.93 0.96 1.08 1.23 1.17 1.03 1.02 1.00 0.82 0.60 0.50 0.47 0.47 0.49 0.51 0.47 0.41 0.41 0.43 0.46 0.48 0.48 0.48 0.47", "LAK, whole hole": "0.00 0.00 0.00 0.00 0.00 0.00 0.00 0.00 0.00 0.03 0.14 0.48 1.01 1.36 1.22 0.91 0.81 0.86 0.93 0.95 0.95 0.87 0.72 0.68 0.67 0.54 0.42 0.36 0.33 0.34 0.36 0.40 0.41 0.37 0.34 0.35 0.37 0.41 0.42 0.41 0.41"}, "peaks_in_eV_(and_Mb)": {"r²SCAN, whole hole": "534.6 (1.43), 538.0 (1.03), 543.8 (0.41)", "r²SCAN, half a hole": "534.9 (1.20), 538.1 (1.24), 543.5 (0.51)", "LAK, whole hole": "534.6 (1.37), 537.9 (0.95), 543.9 (0.41)"}, "edge_eV": {"r²SCAN, whole hole": 533.25, "r²SCAN, half a hole": 533.21, "LAK, whole hole": 533.21}, "mean_energy_eV": {"r²SCAN, whole hole": 538.98, "r²SCAN, half a hole": 539.37, "LAK, whole hole": 538.98}}, "absorption_with_the_defect": {"cross-section_in_Mb_at_every_0.5_eV_from_528_eV": {"r²SCAN, whole hole": "0.00 0.00 0.00 0.00 0.00 0.00 0.00 0.00 0.02 0.08 0.29 0.64 0.88 1.00 1.06 0.94 0.80 0.83 0.90 0.92 0.89 0.78 0.71 0.66 0.63 0.66 0.70 0.62 0.52 0.50 0.50 0.48 0.45 0.39 0.38 0.37 0.35 0.37 0.37 0.33 0.30", "r²SCAN, half a hole": "0.00 0.00 0.00 0.00 0.00 0.00 0.00 0.01 0.04 0.14 0.30 0.46 0.60 0.78 0.93 0.96 0.90 0.88 0.90 0.99 1.04 0.99 0.94 0.88 0.82 0.85 0.86 0.79 0.72 0.67 0.66 0.63 0.53 0.47 0.46 0.44 0.46 0.47 0.44 0.39 0.34", "LAK, whole hole": "0.00 0.00 0.00 0.00 0.00 0.00 0.00 0.00 0.02 0.09 0.32 0.65 0.85 0.97 1.04 0.93 0.83 0.84 0.85 0.83 0.80 0.73 0.69 0.65 0.61 0.63 0.66 0.61 0.51 0.49 0.48 0.48 0.46 0.40 0.37 0.35 0.33 0.35 0.35 0.32 0.28"}, "peaks_in_eV_(and_Mb)": {"r²SCAN, whole hole": "534.9 (1.06), 537.5 (0.92), 540.9 (0.70)", "r²SCAN, half a hole": "535.3 (0.97), 537.9 (1.04), 540.8 (0.87)", "LAK, whole hole": "534.9 (1.04), 541.0 (0.66), 546.8 (0.36)"}, "edge_eV": {"r²SCAN, whole hole": 532.93, "r²SCAN, half a hole": 532.86, "LAK, whole hole": 532.88}, "mean_energy_eV": {"r²SCAN, whole hole": 539.14, "r²SCAN, half a hole": 539.62, "LAK, whole hole": 539.11}}, "change_from_the_perfect_film_eV": {"edge": {"r²SCAN, whole hole": -0.31, "r²SCAN, half a hole": -0.35, "LAK, whole hole": -0.32}, "mean energy": {"r²SCAN, whole hole": 0.16, "r²SCAN, half a hole": 0.25, "LAK, whole hole": 0.13}}, "run_times": ["r²SCAN ground state, with core levels and field gradients, in VASP, 2 runs (179 to 180 atoms): 475 to 586 s each on 16 vCPUs (Intel Xeon).", "r²SCAN single point with a core hole, and its absorption at that density, in VASP, 2 runs (179 to 180 atoms): 1,557 to 1,734 s each on 16 vCPUs (Intel Xeon).", "r²SCAN single point with half a core hole, and its absorption at that density, in VASP, 2 runs (179 to 180 atoms): 1,452 to 2,334 s each on 16 vCPUs (Intel Xeon).", "LAK single point with a core hole, and its absorption at that density, in VASP, 2 runs (179 to 180 atoms): 1,746 to 1,955 s each on 16 vCPUs (AMD EPYC, Intel Xeon).", "LAK ground state, with core levels and field gradients, in VASP, 2 runs (179 to 180 atoms): 823 to 1,011 s each on 16 vCPUs (AMD EPYC, Intel Xeon)."]}